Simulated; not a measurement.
{"material": "amorphous La₀.₉P₀.₁O₁.₆ on SiGe", "family": "amorphous insulators on silicon, germanium and other cubic channels", "design": {"channel": "SiGe", "host": "La", "guest": "P", "share": 0.1, "nitrogen": 0}, "what": "one cell of amorphous La₀.₉P₀.₁O₁.₆", "formula": "La32O58P4", "method": "Quenched from the melt with the learned potential PET-MAD, which also gave the vibrations, and relaxed with its cell in r²SCAN (our DFT code). The gap with vibrations is from one snapshot, so its difference from the gap at rest is noisy. A gap is at Γ. It passes over one filled level for every 20 anions, and up to as many empty ones that are spread over fewer than ten atoms. The optical permittivity is from r²SCAN in VASP.", "check_against_measurements": {"summary": "This method failed its check, against internal photoemission from one group on 12 channels and photoemission from seven groups on silicon. Between channels, a change in the insulator's conduction edge over the channel's valence edge was 0.68 eV off (root mean square), where 0.5 was allowed and predicting no change gives 0.70. A change of insulator was 0.69 eV off for electrons, against 0.64, and 0.87 for holes, against 0.92. Without silica, both were about twice as far off as predicting no change. Against internal photoemission, the conduction edges of insulators other than silica lay 0.5 eV too low on silicon, on average, and 0.5 eV too high on germanium. Barriers for holes were 0.7 eV too high on average, and Al₂O₃'s and HfO₂'s on silicon 0.9 to 2.3 eV too high. Nine of the alloy channels weren't compared, SiGe among them. The channel's gap, which the barrier for electrons subtracts, is unchecked, as are the density, the permittivity and the bonds.", "properties": {}}, "caveats": ["By our own rule, a cell is partly crystallised if its cations' strongest Bragg peak is over half a perfect crystal's. Glassy ones have 0.15 to 0.4 of it, and some lie between.", "The hybrid's gaps of these glasses can miss those of real films by about 2 eV either way. Silica's is 9.9 eV against a measured 8.9 (Afanas'ev and Stesmans, 2000)."], "quench_ps": 13.8, "partly_crystallised": true, "density_g_cm3": 5.76, "optical_permittivity_zz": 3.954, "gap_ev": {"r2scan": 4.029, "hse06": 5.055, "dielectric_dependent_pbe0": 5.82, "dielectric_dependent_pbe0_with_vibrations": 5.709}, "cations": {"La": {"anions_around": 6.688, "median_bond_angstrom": 2.487}, "P": {"anions_around": 4.0, "median_bond_angstrom": 1.544}}, "largest_force_left_ev_angstrom": 0.026, "structure_from_learned_potential": {"lattice_angstrom": [[11.627, 0.0, 0.0], [0.0, 11.627, 0.0], [0.0, 0.0, 11.627]], "sites_fractional": [["O", 0.3173, 0.254, 0.2607], ["O", 0.0572, 0.9801, 0.3762], ["P", 0.3255, 0.3848, 0.2908], ["La", 0.1213, 0.016, 0.5876], ["O", 0.5039, 0.8907, 0.9483], ["La", 0.0091, 0.2015, 0.3775], ["La", 0.3399, 0.5429, 0.0004], ["La", 0.364, 0.203, 0.5042], ["O", 0.5173, 0.3419, 0.5479], ["O", 0.4037, 0.1335, 0.6834], ["O", 0.274, 0.5412, 0.6219], ["O", 0.4523, 0.4001, 0.0578], ["La", 0.3986, 0.8561, 0.4949], ["La", 0.724, 0.3063, 0.4376], ["La", 0.903, 0.9638, 0.2184], ["O", 0.7611, 0.3245, 0.6338], ["O", 0.6511, 0.618, 0.6707], ["O", 0.2981, 0.8351, 0.3021], ["O", 0.7492, 0.0952, 0.7591], ["La", 0.4386, 0.514, 0.5179], ["La", 0.2375, 0.7104, 0.7286], ["O", 0.1641, 0.2212, 0.5313], ["O", 0.4509, 0.4256, 0.3048], ["P", 0.6891, 0.4601, 0.8976], ["O", 0.5963, 0.4007, 0.8275], ["O", 0.1278, 0.9783, 0.7944], ["O", 0.7423, 0.4899, 0.3181], ["La", 0.6274, 0.0573, 0.299], ["O", 0.3888, 0.6387, 0.8393], ["O", 0.6281, 0.8309, 0.6265], ["La", 0.3623, 0.0193, 0.8381], ["O", 0.6068, 0.6745, 0.1618], ["O", 0.8502, 0.0768, 0.0422], ["O", 0.389, 0.8499, 0.7143], ["O", 0.6985, 0.9014, 0.141], ["La", 0.8426, 0.2551, 0.1115], ["La", 0.1226, 0.4314, 0.5516], ["O", 0.5342, 0.1285, 0.898], ["O", 0.2801, 0.3976, 0.4161], ["O", 0.0011, 0.5816, 0.4793], ["O", 0.6272, 0.2448, 0.1941], ["La", 0.0667, 0.0437, 0.9807], ["P", 0.658, 0.7118, 0.5787], ["O", 0.718, 0.3886, 0.0075], ["O", 0.3113, 0.0238, 0.4509], ["La", 0.7837, 0.9948, 0.5703], ["La", 0.2357, 0.0271, 0.2482], ["La", 0.5468, 0.7481, 0.8166], ["O", 0.3507, 0.6479, 0.3795], ["O", 0.803, 0.4726, 0.8311], ["La", 0.0205, 0.7789, 0.4518], ["La", 0.0093, 0.5064, 0.8876], ["La", 0.7822, 0.7213, 0.0453], ["O", 0.0643, 0.123, 0.1779], ["La", 0.603, 0.468, 0.1689], ["O", 0.1748, 0.9156, 0.0965], ["La", 0.5877, 0.2277, 0.7158], ["La", 0.9557, 0.8167, 0.8018], ["O", 0.2644, 0.1413, 0.9981], ["O", 0.9928, 0.2623, 0.9507], ["La", 0.939, 0.5202, 0.2914], ["O", 0.647, 0.5791, 0.9417], ["La", 0.694, 0.0016, 0.9395], ["La", 0.4778, 0.8438, 0.1449], ["O", 0.9957, 0.35, 0.2107], ["La", 0.1505, 0.2983, 0.0832], ["La", 0.4615, 0.2045, 0.0699], ["La", 0.0889, 0.7374, 0.0899], ["O", 0.1492, 0.6766, 0.2944], ["O", 0.9494, 0.857, 0.0159], ["O", 0.9039, 0.7492, 0.2561], ["O", 0.8288, 0.1593, 0.3018], ["La", 0.8491, 0.5203, 0.6213], ["O", 0.9623, 0.6399, 0.7325], ["O", 0.7525, 0.8174, 0.8687], ["La", 0.7016, 0.7527, 0.3242], ["O", 0.1947, 0.8164, 0.553], ["O", 0.3187, 0.6821, 0.1611], ["O", 0.9377, 0.1256, 0.5747], ["O", 0.6362, 0.1262, 0.4913], ["La", 0.9051, 0.2336, 0.7402], ["O", 0.1825, 0.4476, 0.9582], ["O", 0.7806, 0.9309, 0.3791], ["O", 0.1216, 0.6951, 0.8983], ["O", 0.9549, 0.8864, 0.6141], ["O", 0.2531, 0.451, 0.2049], ["O", 0.7785, 0.7105, 0.5241], ["O", 0.4458, 0.0375, 0.186], ["P", 0.2779, 0.7042, 0.2869], ["O", 0.5402, 0.8735, 0.341], ["O", 0.9217, 0.3681, 0.447], ["O", 0.5682, 0.6817, 0.4852], ["O", 0.0022, 0.4033, 0.7038], ["O", 0.9343, 0.5892, 0.064]]}, "structure_after_r2scan": {"lattice_angstrom": [[11.322, -0.155, 0.026], [-0.155, 12.103, 0.141], [0.026, 0.141, 11.569]], "sites_fractional": [["O", 0.3216, 0.2559, 0.2623], ["O", 0.0574, 0.9757, 0.3749], ["P", 0.327, 0.3813, 0.2915], ["La", 0.1184, 0.0108, 0.5821], ["O", 0.4997, 0.8923, 0.9424], ["La", 0.022, 0.205, 0.3747], ["La", 0.3442, 0.5432, 0.0099], ["La", 0.3706, 0.1996, 0.5077], ["O", 0.519, 0.3415, 0.5514], ["O", 0.4091, 0.1321, 0.6894], ["O", 0.2831, 0.5425, 0.6208], ["O", 0.4488, 0.3969, 0.062], ["La", 0.3899, 0.852, 0.4934], ["La", 0.731, 0.3004, 0.4344], ["La", 0.9047, 0.9677, 0.2273], ["O", 0.7709, 0.3229, 0.6357], ["O", 0.6467, 0.6171, 0.6704], ["O", 0.2801, 0.8273, 0.3019], ["O", 0.759, 0.0986, 0.7606], ["La", 0.4451, 0.5107, 0.5141], ["La", 0.2356, 0.7022, 0.7285], ["O", 0.1672, 0.2179, 0.5411], ["O", 0.4543, 0.4282, 0.3048], ["P", 0.6842, 0.4639, 0.9005], ["O", 0.5946, 0.4019, 0.8278], ["O", 0.1167, 0.9819, 0.7917], ["O", 0.7512, 0.47, 0.3148], ["La", 0.6204, 0.0588, 0.2995], ["O", 0.3852, 0.6454, 0.8502], ["O", 0.6471, 0.8242, 0.6239], ["La", 0.3622, 0.02, 0.8427], ["O", 0.6039, 0.6716, 0.1677], ["O", 0.8431, 0.075, 0.0546], ["O", 0.3906, 0.8437, 0.7078], ["O", 0.6886, 0.8944, 0.1384], ["La", 0.8396, 0.2509, 0.1113], ["La", 0.1269, 0.4303, 0.5555], ["O", 0.5414, 0.128, 0.9024], ["O", 0.2805, 0.39, 0.4177], ["O", 0.0019, 0.5745, 0.4816], ["O", 0.6291, 0.2428, 0.1968], ["La", 0.064, 0.0461, 0.9784], ["P", 0.6615, 0.7082, 0.5773], ["O", 0.7215, 0.3896, 0.0058], ["O", 0.3138, 0.0228, 0.4512], ["La", 0.7782, 0.0027, 0.5716], ["La", 0.2381, 0.0238, 0.248], ["La", 0.5452, 0.7532, 0.813], ["O", 0.3452, 0.6482, 0.3813], ["O", 0.7981, 0.4944, 0.8332], ["La", 0.0094, 0.7685, 0.4582], ["La", 0.0073, 0.522, 0.8925], ["La", 0.7781, 0.7253, 0.0498], ["O", 0.0727, 0.1242, 0.1776], ["La", 0.6092, 0.4707, 0.1675], ["O", 0.1861, 0.9234, 0.0876], ["La", 0.5941, 0.2325, 0.7223], ["La", 0.9533, 0.8176, 0.7976], ["O", 0.2684, 0.1456, 0.9865], ["O", 0.9951, 0.2463, 0.9452], ["La", 0.9524, 0.5121, 0.2869], ["O", 0.6347, 0.5705, 0.9532], ["La", 0.6964, 0.9988, 0.9405], ["La", 0.4702, 0.8476, 0.1403], ["O", 0.9971, 0.3493, 0.1981], ["La", 0.1556, 0.2965, 0.071], ["La", 0.466, 0.2097, 0.0672], ["La", 0.0902, 0.7522, 0.0907], ["O", 0.1381, 0.6651, 0.2928], ["O", 0.9492, 0.8655, 0.0102], ["O", 0.9001, 0.7634, 0.2572], ["O", 0.8333, 0.1607, 0.308], ["La", 0.8485, 0.5181, 0.6255], ["O", 0.971, 0.6461, 0.7251], ["O", 0.7479, 0.8171, 0.871], ["La", 0.6925, 0.7641, 0.3239], ["O", 0.1845, 0.813, 0.5576], ["O", 0.3135, 0.6833, 0.1617], ["O", 0.9386, 0.1236, 0.5666], ["O", 0.6252, 0.1288, 0.487], ["La", 0.9238, 0.2313, 0.7329], ["O", 0.1817, 0.4534, 0.9553], ["O", 0.7707, 0.9365, 0.3808], ["O", 0.1185, 0.7004, 0.9025], ["O", 0.9433, 0.8875, 0.61], ["O", 0.2503, 0.4443, 0.2067], ["O", 0.7811, 0.6965, 0.5149], ["O", 0.4461, 0.0374, 0.1759], ["P", 0.2696, 0.6999, 0.2882], ["O", 0.528, 0.8769, 0.3377], ["O", 0.9412, 0.3623, 0.4429], ["O", 0.5615, 0.6885, 0.4882], ["O", 0.0037, 0.411, 0.7122], ["O", 0.9339, 0.6009, 0.0697]]}, "run_times": ["r²SCAN and HSE06 on the channel's crystal in our DFT code (8 atoms): 40 s on 16 vCPUs (AMD EPYC).", "melt, quench and vibrations of the glass with PET-MAD, 6 runs (94 atoms): 1,157 to 1,229 s each on 4 vCPUs (Intel Xeon).", "r²SCAN relaxation of the glass in our DFT code, 6 runs (94 atoms): 262 to 1,426 s each on 16 vCPUs (AMD EPYC, Intel Xeon).", "levels of the glass in our DFT code, once with HSE06 and twice with dielectric-dependent PBE0, 6 runs (94 atoms): 282 to 697 s each on 16 vCPUs (AMD EPYC, Intel Xeon).", "melt and quench of the insulator on the channel with PET-MAD, 10 runs (208 atoms): 437 to 889 s each on 16 vCPUs (AMD EPYC, Intel Xeon).", "r²SCAN relaxation of the stack in our DFT code, 10 runs (208 atoms): 221 to 964 s each on 16 vCPUs (AMD EPYC, Intel Xeon)."]}